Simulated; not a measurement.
{"formula": "NH4CrF4", "space_group": "P4_2/mbc", "property": "relaxed structure and formation energy", "method": {"name": "r²SCAN+U+rVV10 (U = 1 eV on Cr)", "program": "dft", "known_error": "On oxides and halides with a U in our tests, it missed measured formation enthalpies by 0.03 eV per atom and volumes by 2% on average; but in 131 F-rich crystals, r²SCAN+rVV10, mostly without a U, made every volume smaller than the measured one, by 6% on average. Its competing phases and elements may have used any of our builds. Put on one zero, their energies agreed within 0.13 meV per atom in nine of ten, but about one magnetic run in fifty ended in another state."}, "notes": ["A learned potential took the relaxation's first steps, and DFT finished it. No distortion of lower symmetry was looked for, except any that an order of spins or orbitals brings, so the crystal may be unstable against one.", "The hull is built from a list of measured and predicted phases of these elements, in the same method. Most of those were relaxed by a learned potential and then loosely by DFT, which in a few left the potential's cell as it was.", "The energies of the metals with a U, and of O₂, F₂ and Cl₂, each have a shift that is fitted to measured formation enthalpies.", "In our tests on fluorides of Cr and Co, the method favoured the metal's higher valence by about 0.2 eV per metal atom, which bears on the energy above the hull.", "The formation energy leaves out zero-point energy, which matters with so much hydrogen, and in our tests those of compounds rich in N–H bonds lay 0.06 to 0.19 eV per atom below their measured enthalpies.", "A label such as F1 counts that element's sites, in the structure's order.", "The formation energy is relative to N₂ molecules, H₂ molecules, Cr's fitted energy and F₂'s fitted energy.", "Our list of phases has no other structure of this formula, so none was compared.", "In our tests on five chlorides and bromides, the gap in r²SCAN with a U was up to 1.5 eV too narrow. We have tested no fluoride, whose gap may be several eV too narrow.", "r²SCAN+U+rVV10 can choose the wrong magnetic order, or give one to a crystal that really has none."], "structure": {"cell": {"a": 5.187, "c": 12.849}, "sites": [["N", "4b", 0, 0, 0.25], ["H", "16i", 0.0017, 0.1634, 0.2045], ["Cr", "4c", 0, 0.5, 0], ["F", "8f", 0, 0.5, 0.1468], ["F", "8h", 0.1788, 0.179, 0]], "relaxed_in": "r²SCAN+U+rVV10 (U = 1 eV on Cr)", "before_relaxation": {"source": "a guess, made by putting other elements into another crystal's structure, and relaxing or resizing it with learned potentials", "space_group": "P4_2/mbc", "cell": {"a": 5.235, "c": 13.018}, "sites": [["N", "4b", 0, 0, 0.25], ["H", "16i", 0.0043, 0.1642, 0.2062], ["Cr", "4c", 0, 0.5, 0], ["F", "8f", 0, 0.5, 0.1461], ["F", "8h", 0.1828, 0.1828, 0]]}}, "values": {"formation_energy_eV_per_atom": -1.826, "energy_above_hull_meV_per_atom": 0, "band_gap_eV": 3.34, "gap_is_direct": true, "least_direct_gap_eV": 3.34, "density_g_per_cm3": 2.81, "volume_Å3_per_atom": 8.64, "magnetic_order": "antiferromagnetic", "kind_of_order_is_decided_in_this_method": true, "net_moment_μB_per_formula_unit": 0.0, "dimensions_of_bonding": 2, "is_polar": false, "nearest_neighbours_Å": {"N–H": 1.03, "Cr–F": 1.89}, "neighbours": {"N": "4 H at 1.03 Å", "H": "1 N at 1.03 Å, facing 1 F at 1.90 Å (N–H···F 168°)", "Cr": "6 F (2 at 1.89 and 4 at 1.91 Å) [CrF₆ octahedron]", "F1": "1 Cr at 1.89 Å", "F2": "2 Cr at 1.91 Å (148° apart)"}, "shortest_distances_of_other_pairs_Å": {"Cr–Cr": 3.67}, "lowest_mixture_of_other_formulas": [{"formula": "(NH4)2CrF5", "space_group": "P2_1/c", "share_of_atoms": 0.8, "formation_energy_eV_per_atom": -1.518, "structure_is_by_analogy": true}, {"formula": "CrF3", "space_group": "R-3c", "share_of_atoms": 0.2, "formation_energy_eV_per_atom": -3.045, "structure_is_from": "the Materials Project"}], "energy_above_that_mixture_meV_per_atom": -3}, "notes_on_the_results": {"notes": ["Through its 6 F, Cr shares corners with 4 Cr (Cr–F–Cr 148°). That count leaves out N.", "The strongest bonds, judged by their lengths, form layers and separate NH₄ groups, and the shortest contact between those is H–F at 1.90 Å. Between atoms other than H it is F–F at 2.65 Å.", "The relaxed crystal is itself among the listed phases, one built by analogy with a form of NH₄AlF₄.", "Occupations of the d shells' natural orbitals, out of 1 for each spin, with U = 1 eV on Cr: Cr, majority 0.97 × 3, 0.25, 0.22 and minority 0.21, 0.18, 0.10, 0.09, 0.08.", "The band gap is direct, at Γ."]}, "run_times": {"relaxation_and_ground_state": ["The learned potential PET-OMat, first guess at the structure, which DFT may not use (40 atoms): 12 s on 4 vCPUs (AMD EPYC).", "r²SCAN+U+rVV10 single point, 8 runs (spin-polarised): from 7 s (80 atoms, 8 k-points, light settings) to 22 s (80 atoms, 18 k-points, light settings) on 16 vCPUs, summing to 93 s.", "r²SCAN+U+rVV10 single point, 6 runs (40 atoms, light settings): from 14 s (16 k-points) to 28 s (16 k-points, spin-polarised) on 4 vCPUs (Intel Xeon), summing to 2.1 min.", "r²SCAN+U+rVV10 relaxation, 3 runs (40 atoms, spin-polarised): from 15 s (100 k-points, 2 steps) to 52 s (100 k-points, 6 steps) on 16 vCPUs (Intel Xeon), summing to 95 s.", "r²SCAN+U+rVV10 single point with band energies, 2 runs (40 atoms, 100 k-points, spin-polarised): 13 s (bands at 6 k-points) and 24 s (bands at 31 k-points) on 16 vCPUs.", "Together these used 69 vCPU-minutes."]}}